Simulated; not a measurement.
{"step": "RhCl(PF3)* → RhCl* + PF3*", "face": "Rh(111)", "about": "Part of a network of reactions for the thermal atomic layer deposition of Rh on itself. The slab was cut from the crystal at rev-vdW-DF2's lattice (a = 3.811 Å), and is 6.6 Å thick, with its lowest 50% of atoms held. In rev-vdW-DF2's tests of this slab with Cl, CO and an adatom, a finer k-mesh than the energies' moved an energy of adsorption by up to 0.01 eV (0.6%), a wider cell (where the site was the same) by 0.04 eV (2.1%), and more held layers by 0.06 eV (3.0%), where the percentages are of those energies' mean size. The clean slab has no moment in rev-vdW-DF2, but r²SCAN+rVV10 has a magnetic state that is 3 meV an atom lower, which isn't used.", "method": "Plane-wave PAW DFT in our DFT code. rev-vdW-DF2 made the structures and vibrations, from starts that learned potentials proposed, and r²SCAN+rVV10, optB88-vdW and RPBE are single points on those structures. optB88-vdW is close kin to rev-vdW-DF2, so their agreement shows little, and RPBE has no dispersion, so it binds large fragments too weakly. A star marks what is adsorbed. Each fragment is alone in its cell on a clean face, where a film that grows is crowded and rough. Energies are electronic, with no zero-point energy unless they say so. The slab is Rh64, with its lowest 32 atoms held, in a cell of 1.01 nm² by 22.5 Å, with a dipole correction. Its k-mesh is 2×2 shifted for structures and 3×3 shifted for energies, which are extrapolated from a Gaussian smearing of 0.2 eV. Each energy had a search for lower electronic states. rev-vdW-DF2's also tested for a magnet, and the other methods have spin only where it found one. Wavenumbers are with the slab held still, so by the reduced mass the stretch of a bond to one of its atoms is too low, by up to about half where that atom is much the lighter. Reactants and products are each at their lowest found, and apart, from runs that aren't among those timed here. Atoms count as bonded within 1.22 times the sum of their covalent radii plus 0.1 Å, and hollows of different stacking aren't told apart.", "search": "The learned potential PET-MAD began 18 scans and 40 guesses with the bonds half made, and refined the lowest, which it also tried at 24 other places. Another learned potential climbed from 32 copies of the lowest tops. DFT tried 4 of the lowest paths, and a lower one may exist. Moves between sites and conformers are taken to be faster than the step. One calculator jumped between all these structures, which is the likely cause of any warning on its trajectory's energy.", "known_errors": ["Against 15 barriers of small molecules on Ru, Rh, Ir and NiAl, derived from measurements (three are those of functionals that match molecular beams, one of them RPBE), the mean absolute error was 0.41 eV (46% of the mean size) in rev-vdW-DF2, 0.50 (55%) in r²SCAN+rVV10, 0.35 (39%) in optB88-vdW and 0.16 (18%) in RPBE. On average rev-vdW-DF2 put the 7 from the gas 0.56 eV (77%) too low, the 5 splittings on the surface 0.29 eV (31%) too low and the 3 recombinations 0.28 eV (22%) too high. In rev-vdW-DF2, 29 differences between them of over 0.2 eV (0.87 on average) were 58% off, and 86% had the right sign. So rev-vdW-DF2 missed our pass mark (0.2 eV and 25%, with differences under 50% off and 85% right in sign). RPBE met it. Trends between faces are barely tested. No measured case had a halogen, a precursor or a large ligand, or was on Mo or a silicide.", "In all 26 whole reactions that were checked against tabulated enthalpies (of metal halides, carbonyls and RuO₄), all four methods put the way from the gaseous precursor to the film too far uphill, by a mean 1.6 to 1.9 eV a molecule (47% to 57% of the mean size). Their spread doesn't show this error, and how it's shared among the steps is unknown.", "A random 162 steps were searched again on PET-MAD alone, about three times as hard and from another seed. In rev-vdW-DF2 its top was over 0.1 eV lower (about 14% of a typical barrier) in 24, and that much higher in 11. Only 10 of the lower ones were converged saddles that lead to the products, and those were at most 0.5 eV lower.", "As a test of the program alone, VASP made r²SCAN+rVV10 single points on the same structures for 1099 steps of smaller fragments without spin. Its barriers differed from our DFT code's by a mean 0.004 eV (0.6% of their mean size), and by at most 0.03."], "outcome": "The top is a saddle that was converged on DFT's forces, with a negative curvature along its mode. DFT relaxations from its two sides gave the structures before and after it. Those could stop at 0.05 eV/Å, so either may be a shelf and no true minimum.", "top_above_the_reactants_eV": {"rev-vdW-DF2": 0.46, "r²SCAN+rVV10": 0.5, "optB88-vdW": 0.46, "RPBE": 0.53, "range": "0.07 eV, 14% of their mean size (0.04 eV without RPBE)"}, "reaction_energy_eV": {"rev-vdW-DF2": 0.23, "r²SCAN+rVV10": 0.29, "optB88-vdW": 0.2, "RPBE": 0.17, "range": "0.12 eV, 54% of their mean size (0.09 eV without RPBE)", "signs": "agree"}, "rates": {"about": "By transition-state theory, at kT/h over the highest in free energy of the top and the two sides, with no tunnelling, diffusion or count of equivalent paths. Where two fragments meet, a constant is per site, and is to be multiplied by both coverages. The adsorbate's atoms vibrate harmonically on a rigid slab, with imaginary modes and those under 50 cm⁻¹ raised to that, which understates the entropy of what is loosely bound.", "°C": [200, 300, 400], "forward": {"rev-vdW-DF2_zero_point_change_to_the_top_eV": -0.02, "rev-vdW-DF2_prefactor_over_the_top_at_300_°C_per_s": "5.7e+12", "log10_rate_constant_per_s": {"rev-vdW-DF2": [8.0, 8.9, 9.5], "r²SCAN+rVV10": [7.6, 8.6, 9.2], "optB88-vdW": [8.0, 8.8, 9.4], "RPBE": [7.3, 8.3, 9.0], "range": [0.7, 0.6, 0.5], "range_without_RPBE": [0.4, 0.3, 0.3]}}, "backward": {"rev-vdW-DF2_zero_point_change_to_the_top_eV": -0.02, "rev-vdW-DF2_prefactor_over_the_top_at_300_°C_per_s": "2.0e+12", "log10_rate_constant_per_s": {"rev-vdW-DF2": [10.0, 10.5, 10.7], "r²SCAN+rVV10": [10.3, 10.7, 11.0], "optB88-vdW": [9.8, 10.2, 10.6], "RPBE": [8.7, 9.3, 9.8], "range": [1.6, 1.4, 1.2], "range_without_RPBE": [0.5, 0.5, 0.4]}}}, "in_rev-vdW-DF2": {"apart": {"RhCl(PF3)*": "Rh to 3 Rh; Cl to 1 Rh; P to 1 Rh", "RhCl*": "Rh to 3 Rh; Cl to 1 Rh", "PF3*": "P to 1 Rh"}, "along_the_path": {"before": {"eV_against_the_top_on_the_structures_mesh": -0.43, "parting_Rh1–P4_Å": 2.38, "bonded": "Rh to 3 Rh; Cl to 1 Rh; P to 1 Rh"}, "top": {"eV_against_the_top_on_the_structures_mesh": 0.0, "parting_Rh1–P4_Å": 3.26, "bonded": "Rh to 3 Rh; Cl to 1 Rh; P to 3 Rh"}, "after": {"eV_against_the_top_on_the_structures_mesh": -0.01, "parting_Rh1–P4_Å": 3.49, "bonded": "Rh to 3 Rh; Cl to 1 Rh; P to 3 Rh"}}, "at_the_top": {"bonds_to_the_slab_Å": {"Rh1–Rh(s)": [2.44, 2.45, 2.72], "Cl2–Rh(s)": [2.41], "P4–Rh(s)": [2.24, 2.53, 2.91]}, "own_bonds_Å": {"Rh1–Cl2": 2.31, "F3–P4": 1.59, "P4–F5": 1.61, "P4–F6": 1.61}, "bader_charge_e": -0.23, "bader_charges_e": {"Rh1": 0.26, "Cl2": -0.38, "F3": -0.8, "P4": 2.28, "F5": -0.8, "F6": -0.79}, "work_function_eV": {"clean": 5.43, "with_it": 5.61}, "d_band_centre_of_the_bonded_atoms_when_clean_eV": -1.77, "largest_move_of_a_slab_atom_Å": 0.19, "wavenumbers_cm-1": "41i 32 47 68 69 108 134 171 176 190 195 265 307 350 482 702 745 766", "structure_Å": "Rh1 0.00 0.00 1.96; Cl2 -1.94 1.14 2.47; F3 1.61 -2.75 2.92; P4 2.65 -1.89 2.08; F5 2.70 -0.63 3.09; F6 3.97 -2.52 2.75; Rh(s) -0.96 -1.08 0.00; Rh(s) 1.80 -1.02 0.19; Rh(s) 0.47 1.38 0.00; Rh(s) -2.28 1.34 0.10; Rh(s) 3.13 -3.35 0.07; Rh(s) 4.51 -1.00 0.02"}}, "run_times": ["a search for a fragment's poses with the learned potential PET-MAD (70 atoms): 612 s on 16 vCPUs (AMD EPYC).", "a search for a step's saddles with the learned potential PET-MAD (70 atoms): 1,124 s on 16 vCPUs (AMD EPYC).", "rev-vdW-DF2 search for a saddle and its ends in our DFT code, with the learned potential PET-MAD choosing the steps, 3 runs (70 atoms): 303 to 1,192 s each on 16 vCPUs (AMD EPYC).", "rev-vdW-DF2 relaxation of a slab in our DFT code (64 atoms): 27 s on 16 vCPUs (AMD EPYC).", "rev-vdW-DF2 single point on a slab in our DFT code, with a search for lower electronic states, 3 runs (64 to 70 atoms): 21 to 404 s each on 16 vCPUs (AMD EPYC).", "r²SCAN+rVV10 single point on a slab in our DFT code, with a search for lower electronic states, 2 runs (64 to 70 atoms): 103 to 214 s each on 16 vCPUs (AMD EPYC).", "optB88-vdW single point on a slab in our DFT code, with a search for lower electronic states, 2 runs (64 to 70 atoms): 43 to 67 s each on 16 vCPUs (AMD EPYC).", "RPBE single point on a slab in our DFT code, with a search for lower electronic states, 2 runs (64 to 70 atoms): 26 to 56 s each on 16 vCPUs (AMD EPYC).", "searches for saddles and their ends with a learned potential, and not DFT (70 atoms): 9 s on one shared H100.", "rev-vdW-DF2 force constants of an adsorbate by finite differences in our DFT code (70 atoms): 525 s on 16 vCPUs (AMD EPYC)."]}